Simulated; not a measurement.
{"formula": "C10H8Br4Cu2S8", "space_group": "P2_1/c", "property": "orbital make-up of the electronic states", "method": {"name": "r²SCAN+rVV10, with Löwdin's projections of the states", "program": "our DFT code", "known_error": "In our tests on 61 crystals, our DFT code and VASP agreed within 0.05 eV on a centre and 1 point on a share nine times in ten, but another choice of orbitals often changes a share by 10 to 60% of itself, and typically moves a centre by 0.1 eV, or by 0.3 for an early metal's d and 0.7 for a metal's p."}, "notes": ["Our DFT code projects the states on free atoms' orbitals, made orthogonal by Löwdin's method, and our own script averages over energy, so counts and shares are approximate.", "A shell's centre is the mean energy of the middle 80% of its filled states, over all its element's atoms, and its marks are the means around their 10% and 90% points. Its count includes its share of the bonds, so a formally empty shell has one too.", "Energies are from the Fermi level, and states are counted down to −12 eV, or −17 for C 2p, S 3p and Br 4p. A shell may have gaps between its marks, so its centre is a mean and needn't be a level. Weight in a distant band can pull a mark far out, and the centre too.", "Densities of states are of both spins, and are converged to about 5%, except beside narrow peaks and in dips. Those at the Fermi level are averaged over about 0.1 eV, so beside a steep edge they take in its tail.", "The rest of the states lies in shells that aren't named, such as most elements' outer s, or in no orbital, as between the atoms. Most metals' empty p shells aren't projected on, so their neighbours' counts and shares take in part of that weight.", "These states are calculated without spin–orbit coupling, which would split Br 4p.", "The remaining notes are on the crystal's structure and ground state.", "r²SCAN binds monovalent Cu in halides too weakly against divalent Cu and the metal, by 0.3 to 0.5 eV for each Cu atom in our tests against measurement. So it makes the real CuCl, CuBr and CuI unstable, and halides with less Cu too stable."], "structure": {"cell": {"a": 9.364, "b": 10.685, "c": 12.824, "beta": 128.74}, "sites": [["Cu", "4e", 0.1449, 0.0713, 0.041], ["C", "4e", 0.0673, 0.523, 0.854], ["C", "4e", 0.0874, 0.6012, 0.7783], ["C", "4e", 0.267, 0.1742, 0.8564], ["C", "4e", 0.3053, 0.0441, 0.8344], ["C", "4e", 0.4077, 0.5154, 0.9602], ["H", "4e", 0.2398, 0.2405, 0.7811], ["H", "4e", 0.3259, 0.5222, 0.4075], ["H", "4e", 0.3841, 0.2067, 0.9557], ["H", "4e", 0.4261, 0.0447, 0.8392], ["S", "4e", 0.0804, 0.1829, 0.8638], ["S", "4e", 0.129, 0.5192, 0.1694], ["S", "4e", 0.267, 0.0442, 0.4905], ["S", "4e", 0.3047, 0.6139, 0.8253], ["Br", "4e", 0.1185, 0.6493, 0.4764], ["Br", "4e", 0.4364, 0.1573, 0.2125]], "relaxed_in": "r²SCAN+rVV10", "starting_structure": "a measured one from the Crystallography Open Database"}, "values": {"filled_shells": {"Cu 3d": {"electrons_per_atom": 9.7, "centre_eV": -1.39, "lower_mark_eV": -3.2, "upper_mark_eV": -0.2}, "C 2p": {"electrons_per_atom": 3.0, "centre_eV": null, "lower_mark_eV": null, "upper_mark_eV": -3.3}, "H 1s": {"electrons_per_atom": 0.6, "centre_eV": -6.31, "lower_mark_eV": -9.0, "upper_mark_eV": -3.9}, "S 3p": {"electrons_per_atom": 3.8, "centre_eV": null, "lower_mark_eV": null, "upper_mark_eV": -1.8}, "Br 4p": {"electrons_per_atom": 5.6, "centre_eV": -2.34, "lower_mark_eV": -3.9, "upper_mark_eV": -0.6}}, "states_at_the_fermi_level_per_eV_per_atom": 0.19, "mean_states_per_eV_per_atom_in_ranges_from_the_fermi_level": {"−1.5 to 0 eV": 0.46, "−0.3 to 0 eV": 0.6, "0 to 0.3 eV": 0.13, "0 to 1.5 eV": 0.042}, "shares_at_the_fermi_level_percent": {"Cu 3d": 52, "Br 4p": 32, "S 3p": 9, "C 2p": 5, "the rest": 2}, "states_at_the_fermi_level_per_eV_per_atom_of_its_element": {"Cu 3d": 1.59, "C 2p": 0.029, "H 1s": 0.001, "S 3p": 0.07, "Br 4p": 0.48}}, "ground_state": {"method": "r²SCAN+rVV10", "program": "our DFT code", "energy_above_hull_meV_per_atom": 157, "magnetic_order": "none"}, "notes_on_the_results": {"notes": ["Part of C 2p lies far down, among the s bands, which pull its lower mark down to −13.2 eV, and can pull its centre too, which comes out at −7.26 eV, so neither is given as a value.", "Part of S 3p lies far down, among the s bands, which pull its lower mark down to −9.8 eV, and can pull its centre too, which comes out at −5.22 eV, so neither is given as a value.", "Within 1.5 eV of the Fermi level the density of states, per eV and atom and averaged over about 0.1 eV, is highest (0.67) at −1.00 eV. It stays above half of that from −1.08 to −0.68 eV. Within 1.5 eV of the Fermi level it is lowest (0.000) at +1.15 eV.", "The remaining notes are on the crystal's structure and ground state.", "The ground state's Fermi level lies about 0.5 eV below a gap of about 1.3 eV, with 4 holes between them for every 64 atoms."]}, "run_times": {"this_property": ["Our DFT code, r²SCAN+rVV10 single point with density of states (64 atoms, 4×4×4 k-mesh, 294-point k-mesh for the density of states): 4.8 min on 16 vCPUs (AMD EPYC)."]}}